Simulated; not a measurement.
{"material": "CdS₀.₈₁₂₅Te₀.₁₈₇₅/AlAs₀.₆₂₅Sb₀.₃₇₅ on InP(110)", "family": "junctions between semiconductors of different families", "design": {"substrate": "InP", "face": "110", "first": "CdS0.8125Te0.1875", "second": "AlAs0.625Sb0.375"}, "junction": "CdS₀.₈₁₂₅Te₀.₁₈₇₅/AlAs₀.₆₂₅Sb₀.₃₇₅ on InP(110)", "substrate": "InP", "face": "110", "method": "VASP. Each layer is strained to the substrate's lattice and relaxed in r²SCAN+rVV10. Its band edges are HSE06's, plus the shift that spin–orbit coupling gives the valence edge in r²SCAN. A superlattice of the two, relaxed in r²SCAN, lines them up. An alloy's conduction edge is the centre of its lowest unfolded valley. Its valence edge comes from the centre of its cell's three top levels, split again by the standard three-band formula, with its parents' calculated splitting under this strain and the cell's own strength of spin–orbit coupling.", "check_against_measurements": {"summary": "Against 14 measured junctions between families, the barrier for holes missed by 0.38 eV on average and by up to 0.75. Ten have germanium or its tin alloy as one side, six of them from one laboratory, and all ten steps came out too large in size. Only two join a III–V to a II–VI, and both came out about 0.2 eV too small. The other two, with silicon and copper chloride, came out 0.6 eV too small, and silicon-rich layers were left out of these rules after that was seen. Ten were measured on (001), where the offset depends on the interface's make-up, and all were calculated on (110). Barriers for electrons missed by 0.34 on average, their changes were no better than predicting none, and the gaps weren't scored.", "properties": {"barrier for holes": {"bar": "missed, with values 0.38 eV off on average against a bar of 0.34, though its error in a change is 0.17 where predicting no change has 0.49", "least_change_taken_as_resolved": "0.65 eV"}}, "failed": {"barrier for electrons": "an error in a change of 0.34 eV, against a bar of 0.17 and 0.33 for predicting no change"}}, "limits": "The atoms are at rest and the interfaces abrupt. Each layer is taken as coherent and uniform, whether or not it could be grown so. This method's gaps are mostly too small, by up to about 0.3 eV in cubic III–V compounds, 0.5 in cubic II–VI ones and 0.9 in ZnO, so it can close a narrow gap that is really open. Real interfaces between families mix and dope each other, which is left out. Against the centre of the top levels in cells of 256 atoms, in r²SCAN without spin–orbit coupling, an alloy's valence edge was mostly within 0.04 eV, but up to 0.12 too low in alloys of very unlike anions, whose highest, partly localised level lay up to 0.18 above it. The small cell also mixes the valleys, so the conduction edge can lie 0.3 eV above the cell's lowest level, and is then uncertain by about 0.1.", "definition": "A barrier is the step in energy that a carrier meets in passing from the first layer into the second, as the mean of the superlattice's two interfaces. For electrons it is the second layer's conduction edge less the first's, and for holes the first layer's valence edge less the second's.", "barriers_eV": {"HSE06": {"electrons": 0.943, "holes": -0.858}, "HSE06 with spin–orbit coupling": {"electrons": 0.943, "holes": -0.877}}, "alignment_as_calculated": "of type II, with electrons in the first layer and holes in the second, whose edges lie 0.63 eV apart (within the method's error of touching)", "first_layer": {"material": "CdS0.8125Te0.1875", "cell": "one special quasirandom structure of 32 atoms", "unstrained_a_by_Vegards_law_A": 5.987, "mean_strain_in_plane_percent": -1.7, "strain_along_growth_axis_percent": 1.77, "mean_tensile_stress_in_plane_GPa": -1.3, "mean_bond_lengths_A": {"Cd–S": 2.54, "Cd–Te": 2.769}, "band_gap_eV": {"HSE06": 1.612, "HSE06 with spin–orbit coupling": 1.502}, "HSE06_valleys_above_conduction_edge_eV": {"Γ": [0.0], "L": [1.9, 1.9, 1.65, 1.65], "X": [2.23, 2.22, 1.97], "Δ": [2.32, 2.32, 2.11]}, "splitting_of_top_two_valence_bands_from_its_parents_under_this_strain_eV": 0.081, "small_cells_own_highest_level_above_the_valence_edge_eV": 0.318, "structure_before_relaxing": {"cell_A": [[8.323, 0.0, 0.0], [0.0, 11.77, 0.0], [0.0, 0.0, 8.555]], "symbols": ["Cd", "S", "Cd", "S", "Cd", "S", "Cd", "S", "Cd", "S", "Cd", "S", "Cd", "S", "Cd", "Te", "Cd", "S", "Cd", "S", "Cd", "S", "Cd", "Te", "Cd", "S", "Cd", "S", "Cd", "S", "Cd", "Te"], "positions_A": [[0.0, 0.0, 1.069], [0.0, 1.471, 3.208], [2.081, 2.942, 3.208], [2.081, 4.414, 1.069], [0.0, 0.0, 5.347], [0.0, 1.471, 7.485], [2.081, 2.942, 7.485], [2.081, 4.414, 5.347], [0.0, 5.885, 1.069], [0.0, 7.356, 3.208], [2.081, 8.828, 3.208], [2.081, 10.299, 1.069], [0.0, 5.885, 5.347], [0.0, 7.356, 7.485], [2.081, 8.828, 7.485], [2.081, 10.299, 5.347], [4.161, 0.0, 1.069], [4.161, 1.471, 3.208], [6.242, 2.942, 3.208], [6.242, 4.414, 1.069], [4.161, 0.0, 5.347], [4.161, 1.471, 7.485], [6.242, 2.942, 7.485], [6.242, 4.414, 5.347], [4.161, 5.885, 1.069], [4.161, 7.356, 3.208], [6.242, 8.828, 3.208], [6.242, 10.299, 1.069], [4.161, 5.885, 5.347], [4.161, 7.356, 7.485], [6.242, 8.828, 7.485], [6.242, 10.299, 5.347]]}, "structure_after_relaxing": {"cell_A": [[8.323, 0.0, 0.0], [0.0, 11.77, 0.0], [0.0, 0.0, 8.617]], "symbols": ["Cd", "S", "Cd", "S", "Cd", "S", "Cd", "S", "Cd", "S", "Cd", "S", "Cd", "S", "Cd", "Te", "Cd", "S", "Cd", "S", "Cd", "S", "Cd", "Te", "Cd", "S", "Cd", "S", "Cd", "S", "Cd", "Te"], "positions_A": [[0.011, -0.026, 1.077], [0.042, 1.493, 3.137], [2.081, 3.022, 3.223], [2.081, 4.379, 1.077], [-0.003, 0.319, 5.386], [0.042, 1.493, 7.635], [2.081, 3.022, 7.549], [2.081, 4.395, 5.386], [0.011, 5.819, 1.077], [0.021, 7.28, 3.156], [2.081, 8.754, 3.068], [2.081, 10.289, 1.077], [0.134, 6.042, 5.385], [0.021, 7.28, 7.615], [2.081, 8.754, 7.704], [2.081, 10.269, 5.386], [4.15, -0.026, 1.077], [4.119, 1.493, 3.137], [6.242, 2.864, 3.066], [6.242, 4.404, 1.077], [4.164, 0.319, 5.386], [4.119, 1.493, 7.635], [6.242, 2.864, 7.706], [6.242, 4.378, 5.386], [4.15, 5.819, 1.077], [4.141, 7.28, 3.156], [6.242, 8.718, 3.083], [6.242, 10.282, 1.077], [4.027, 6.042, 5.385], [4.141, 7.28, 7.615], [6.242, 8.718, 7.688], [6.242, 10.266, 5.386]]}}, "second_layer": {"material": "AlAs0.625Sb0.375", "cell": "one special quasirandom structure of 32 atoms", "unstrained_a_by_Vegards_law_A": 5.853, "mean_strain_in_plane_percent": 0.55, "strain_along_growth_axis_percent": -0.35, "mean_tensile_stress_in_plane_GPa": 0.8, "mean_bond_lengths_A": {"Al–As": 2.487, "Al–Sb": 2.637}, "band_gap_eV": {"HSE06": 1.698, "HSE06 with spin–orbit coupling": 1.568}, "HSE06_valleys_above_conduction_edge_eV": {"X": [0.02, 0.02, 0.0], "Δ": [0.12, 0.12, 0.08], "Γ": [0.43], "L": [0.44, 0.44, 0.5, 0.51]}, "splitting_of_top_two_valence_bands_from_its_parents_under_this_strain_eV": 0.044, "small_cells_own_highest_level_above_the_valence_edge_eV": 0.095, "structure_before_relaxing": {"cell_A": [[8.323, 0.0, 0.0], [0.0, 11.77, 0.0], [0.0, 0.0, 8.25]], "symbols": ["Al", "As", "Al", "As", "Al", "As", "Al", "As", "Al", "As", "Al", "As", "Al", "As", "Al", "Sb", "Al", "As", "Al", "As", "Al", "As", "Al", "Sb", "Al", "Sb", "Al", "Sb", "Al", "Sb", "Al", "Sb"], "positions_A": [[0.0, 0.0, 1.031], [0.0, 1.471, 3.094], [2.081, 2.942, 3.094], [2.081, 4.414, 1.031], [0.0, 0.0, 5.156], [0.0, 1.471, 7.219], [2.081, 2.942, 7.219], [2.081, 4.414, 5.156], [0.0, 5.885, 1.031], [0.0, 7.356, 3.094], [2.081, 8.828, 3.094], [2.081, 10.299, 1.031], [0.0, 5.885, 5.156], [0.0, 7.356, 7.219], [2.081, 8.828, 7.219], [2.081, 10.299, 5.156], [4.161, 0.0, 1.031], [4.161, 1.471, 3.094], [6.242, 2.942, 3.094], [6.242, 4.414, 1.031], [4.161, 0.0, 5.156], [4.161, 1.471, 7.219], [6.242, 2.942, 7.219], [6.242, 4.414, 5.156], [4.161, 5.885, 1.031], [4.161, 7.356, 3.094], [6.242, 8.828, 3.094], [6.242, 10.299, 1.031], [4.161, 5.885, 5.156], [4.161, 7.356, 7.219], [6.242, 8.828, 7.219], [6.242, 10.299, 5.156]]}, "structure_after_relaxing": {"cell_A": [[8.323, 0.0, 0.0], [0.0, 11.77, 0.0], [0.0, 0.0, 8.248]], "symbols": ["Al", "As", "Al", "As", "Al", "As", "Al", "As", "Al", "As", "Al", "As", "Al", "As", "Al", "Sb", "Al", "As", "Al", "As", "Al", "As", "Al", "Sb", "Al", "Sb", "Al", "Sb", "Al", "Sb", "Al", "Sb"], "positions_A": [[0.103, 0.106, 1.031], [0.031, 1.536, 3.055], [2.061, 2.962, 3.083], [2.048, 4.359, 1.031], [0.006, 0.221, 5.155], [0.031, 1.536, 7.256], [2.061, 2.962, 7.228], [2.028, 4.346, 5.155], [0.015, 5.824, 1.031], [0.049, 7.294, 3.058], [1.979, 8.853, 2.976], [2.043, 10.367, 1.031], [0.113, 5.929, 5.155], [0.049, 7.294, 7.253], [1.979, 8.853, 7.335], [2.05, 10.355, 5.155], [4.046, 0.065, 1.031], [4.125, 1.535, 3.056], [6.255, 2.864, 2.982], [6.284, 4.362, 1.031], [4.155, 0.175, 5.155], [4.125, 1.535, 7.255], [6.255, 2.864, 7.328], [6.272, 4.369, 5.155], [4.163, 5.652, 1.031], [4.129, 7.312, 3.056], [6.359, 8.731, 3.09], [6.266, 10.357, 1.031], [4.029, 5.759, 5.155], [4.129, 7.312, 7.254], [6.359, 8.731, 7.22], [6.274, 10.359, 5.155]]}}, "superlattice_before_relaxing": {"cell_A": [[8.323, 0.0, 0.0], [0.0, 11.77, 0.0], [0.0, 0.0, 33.73]], "symbols": ["Cd", "S", "Cd", "S", "Cd", "S", "Cd", "S", "Cd", "S", "Cd", "S", "Cd", "S", "Cd", "Te", "Cd", "S", "Cd", "S", "Cd", "S", "Cd", "Te", "Cd", "S", "Cd", "S", "Cd", "S", "Cd", "Te", "Cd", "S", "Cd", "S", "Cd", "S", "Cd", "S", "Cd", "S", "Cd", "S", "Cd", "S", "Cd", "Te", "Cd", "S", "Cd", "S", "Cd", "S", "Cd", "Te", "Cd", "S", "Cd", "S", "Cd", "S", "Cd", "Te", "Al", "As", "Al", "As", "Al", "As", "Al", "As", "Al", "As", "Al", "As", "Al", "As", "Al", "Sb", "Al", "As", "Al", "As", "Al", "As", "Al", "Sb", "Al", "Sb", "Al", "Sb", "Al", "Sb", "Al", "Sb", "Al", "As", "Al", "As", "Al", "As", "Al", "As", "Al", "As", "Al", "As", "Al", "As", "Al", "Sb", "Al", "As", "Al", "As", "Al", "As", "Al", "Sb", "Al", "Sb", "Al", "Sb", "Al", "Sb", "Al", "Sb"], "positions_A": [[0.011, 11.744, 1.077], [0.042, 1.493, 3.137], [2.081, 3.022, 3.223], [2.081, 4.379, 1.077], [8.32, 0.319, 5.386], [0.042, 1.493, 7.635], [2.081, 3.022, 7.549], [2.081, 4.395, 5.386], [0.011, 5.819, 1.077], [0.021, 7.28, 3.156], [2.081, 8.754, 3.068], [2.081, 10.289, 1.077], [0.134, 6.042, 5.385], [0.021, 7.28, 7.615], [2.081, 8.754, 7.704], [2.081, 10.269, 5.386], [4.15, 11.744, 1.077], [4.119, 1.493, 3.137], [6.242, 2.864, 3.066], [6.242, 4.404, 1.077], [4.164, 0.319, 5.386], [4.119, 1.493, 7.635], [6.242, 2.864, 7.706], [6.242, 4.378, 5.386], [4.15, 5.819, 1.077], [4.141, 7.28, 3.156], [6.242, 8.718, 3.083], [6.242, 10.282, 1.077], [4.027, 6.042, 5.385], [4.141, 7.28, 7.615], [6.242, 8.718, 7.688], [6.242, 10.266, 5.386], [0.011, 11.744, 9.694], [0.042, 1.493, 11.753], [2.081, 3.022, 11.84], [2.081, 4.379, 9.694], [8.32, 0.319, 14.002], [0.042, 1.493, 16.251], [2.081, 3.022, 16.165], [2.081, 4.395, 14.002], [0.011, 5.819, 9.694], [0.021, 7.28, 11.773], [2.081, 8.754, 11.685], [2.081, 10.289, 9.694], [0.134, 6.042, 14.002], [0.021, 7.28, 16.232], [2.081, 8.754, 16.321], [2.081, 10.269, 14.003], [4.15, 11.744, 9.694], [4.119, 1.493, 11.753], [6.242, 2.864, 11.682], [6.242, 4.404, 9.694], [4.164, 0.319, 14.002], [4.119, 1.493, 16.251], [6.242, 2.864, 16.323], [6.242, 4.378, 14.003], [4.15, 5.819, 9.694], [4.141, 7.28, 11.773], [6.242, 8.718, 11.7], [6.242, 10.282, 9.694], [4.027, 6.042, 14.002], [4.141, 7.28, 16.232], [6.242, 8.718, 16.305], [6.242, 10.266, 14.002], [0.103, 0.106, 18.265], [0.031, 1.536, 20.288], [2.061, 2.962, 20.316], [2.048, 4.359, 18.265], [0.006, 0.221, 22.389], [0.031, 1.536, 24.49], [2.061, 2.962, 24.462], [2.028, 4.346, 22.389], [0.015, 5.824, 18.265], [0.049, 7.294, 20.292], [1.979, 8.853, 20.209], [2.043, 10.367, 18.265], [0.113, 5.929, 22.389], [0.049, 7.294, 24.486], [1.979, 8.853, 24.569], [2.05, 10.355, 22.389], [4.046, 0.065, 18.265], [4.125, 1.535, 20.29], [6.255, 2.864, 20.216], [6.284, 4.362, 18.265], [4.155, 0.175, 22.389], [4.125, 1.535, 24.488], [6.255, 2.864, 24.562], [6.272, 4.369, 22.389], [4.163, 5.652, 18.265], [4.129, 7.312, 20.29], [6.359, 8.731, 20.324], [6.266, 10.357, 18.265], [4.029, 5.759, 22.389], [4.129, 7.312, 24.488], [6.359, 8.731, 24.454], [6.274, 10.359, 22.389], [0.103, 0.106, 26.513], [0.031, 1.536, 28.537], [2.061, 2.962, 28.565], [2.048, 4.359, 26.513], [0.006, 0.221, 30.637], [0.031, 1.536, 32.738], [2.061, 2.962, 32.71], [2.028, 4.346, 30.637], [0.015, 5.824, 26.513], [0.049, 7.294, 28.54], [1.979, 8.853, 28.458], [2.043, 10.367, 26.513], [0.113, 5.929, 30.637], [0.049, 7.294, 32.735], [1.979, 8.853, 32.817], [2.05, 10.355, 30.637], [4.046, 0.065, 26.513], [4.125, 1.535, 28.538], [6.255, 2.864, 28.464], [6.284, 4.362, 26.513], [4.155, 0.175, 30.637], [4.125, 1.535, 32.737], [6.255, 2.864, 32.811], [6.272, 4.369, 30.637], [4.163, 5.652, 26.513], [4.129, 7.312, 28.538], [6.359, 8.731, 28.572], [6.266, 10.357, 26.513], [4.029, 5.759, 30.637], [4.129, 7.312, 32.737], [6.359, 8.731, 32.702], [6.274, 10.359, 30.637]]}, "superlattice_after_relaxing": {"cell_A": [[8.323, 0.0, 0.0], [0.0, 11.77, 0.0], [0.0, 0.0, 33.73]], "symbols": ["Cd", "S", "Cd", "S", "Cd", "S", "Cd", "S", "Cd", "S", "Cd", "S", "Cd", "S", "Cd", "Te", "Cd", "S", "Cd", "S", "Cd", "S", "Cd", "Te", "Cd", "S", "Cd", "S", "Cd", "S", "Cd", "Te", "Cd", "S", "Cd", "S", "Cd", "S", "Cd", "S", "Cd", "S", "Cd", "S", "Cd", "S", "Cd", "Te", "Cd", "S", "Cd", "S", "Cd", "S", "Cd", "Te", "Cd", "S", "Cd", "S", "Cd", "S", "Cd", "Te", "Al", "As", "Al", "As", "Al", "As", "Al", "As", "Al", "As", "Al", "As", "Al", "As", "Al", "Sb", "Al", "As", "Al", "As", "Al", "As", "Al", "Sb", "Al", "Sb", "Al", "Sb", "Al", "Sb", "Al", "Sb", "Al", "As", "Al", "As", "Al", "As", "Al", "As", "Al", "As", "Al", "As", "Al", "As", "Al", "Sb", "Al", "As", "Al", "As", "Al", "As", "Al", "Sb", "Al", "Sb", "Al", "Sb", "Al", "Sb", "Al", "Sb"], "positions_A": [[0.011, 11.761, 0.937], [0.047, 1.293, 3.155], [2.078, 2.815, 3.175], [2.05, 4.187, 0.976], [8.322, 0.101, 5.397], [0.039, 1.291, 7.634], [2.078, 2.82, 7.516], [2.077, 4.19, 5.346], [0.01, 5.79, 0.873], [0.023, 7.051, 3.108], [2.075, 8.542, 2.971], [2.053, 10.173, 1.002], [0.125, 5.838, 5.363], [0.02, 7.073, 7.604], [2.073, 8.57, 7.661], [2.081, 10.05, 5.316], [4.152, 11.719, 0.878], [4.114, 1.286, 3.102], [6.245, 2.642, 3.007], [6.276, 4.19, 0.979], [4.157, 0.114, 5.363], [4.118, 1.286, 7.621], [6.239, 2.671, 7.666], [6.234, 4.17, 5.331], [4.158, 5.667, 1.082], [4.13, 7.067, 3.214], [6.241, 8.486, 3.013], [6.273, 10.153, 1.036], [4.023, 5.839, 5.437], [4.139, 7.092, 7.642], [6.246, 8.529, 7.631], [6.237, 10.057, 5.315], [0.013, 11.555, 9.708], [0.038, 1.272, 11.795], [2.078, 2.801, 11.824], [2.077, 4.164, 9.679], [8.326, 0.085, 14.057], [0.065, 1.397, 16.286], [2.073, 3.04, 16.276], [2.075, 4.195, 13.976], [0.013, 5.625, 9.704], [0.018, 7.077, 11.801], [2.074, 8.564, 11.679], [2.078, 10.088, 9.677], [0.125, 5.826, 14.046], [0.054, 7.105, 16.335], [2.088, 8.725, 16.499], [2.085, 10.037, 14.033], [4.145, 11.559, 9.709], [4.121, 1.272, 11.808], [6.242, 2.654, 11.676], [6.245, 4.19, 9.681], [4.157, 0.102, 14.091], [4.098, 1.393, 16.345], [6.25, 2.832, 16.476], [6.242, 4.153, 14.013], [4.148, 5.608, 9.705], [4.142, 7.091, 11.768], [6.246, 8.531, 11.638], [6.241, 10.094, 9.641], [4.031, 5.814, 13.97], [4.101, 7.085, 16.226], [6.231, 8.571, 16.329], [6.237, 10.049, 13.954], [0.1, 0.21, 18.261], [0.024, 1.722, 20.246], [2.07, 3.141, 20.351], [2.07, 4.577, 18.362], [0.004, 0.42, 22.37], [0.031, 1.725, 24.482], [2.065, 3.148, 24.489], [2.03, 4.53, 22.417], [0.016, 5.94, 18.321], [0.05, 7.489, 20.297], [1.978, 9.05, 20.276], [2.058, 10.54, 18.348], [0.114, 6.114, 22.391], [0.053, 7.481, 24.489], [1.982, 9.038, 24.602], [2.047, 10.553, 22.44], [4.053, 0.184, 18.323], [4.133, 1.717, 20.296], [6.246, 3.065, 20.256], [6.257, 4.598, 18.356], [4.159, 0.36, 22.397], [4.13, 1.721, 24.491], [6.256, 3.052, 24.59], [6.273, 4.558, 22.427], [4.152, 5.869, 18.17], [4.135, 7.521, 20.219], [6.366, 8.933, 20.359], [6.254, 10.498, 18.266], [4.03, 5.946, 22.332], [4.13, 7.493, 24.456], [6.362, 8.917, 24.494], [6.279, 10.55, 22.43], [0.1, 0.289, 26.504], [0.036, 1.727, 28.518], [2.064, 3.158, 28.592], [2.051, 4.55, 26.536], [0.006, 0.397, 30.598], [0.013, 1.682, 32.682], [2.069, 3.043, 32.709], [2.027, 4.533, 30.692], [0.016, 6.01, 26.507], [0.053, 7.478, 28.525], [1.983, 9.036, 28.487], [2.045, 10.552, 26.543], [0.108, 6.126, 30.615], [0.022, 7.525, 32.655], [1.995, 8.961, 32.799], [2.058, 10.54, 30.666], [4.049, 0.25, 26.507], [4.127, 1.731, 28.512], [6.258, 3.054, 28.483], [6.285, 4.553, 26.535], [4.161, 0.356, 30.578], [4.148, 1.688, 32.648], [6.252, 2.981, 32.771], [6.276, 4.564, 30.659], [4.165, 5.846, 26.504], [4.128, 7.486, 28.552], [6.359, 8.903, 28.641], [6.265, 10.532, 26.57], [4.034, 5.947, 30.672], [4.158, 7.487, 32.786], [6.346, 8.948, 32.819], [6.272, 10.543, 30.716]]}, "run_times": ["r²SCAN+rVV10 relaxation of a strained layer in VASP, 2 runs (32 atoms): 1,495 to 2,015 s each on 16 vCPUs (AMD EPYC).", "r²SCAN and HSE06 levels of a strained layer in VASP, 2 runs (32 atoms): 509 to 2,247 s each on 16 vCPUs (AMD EPYC).", "r²SCAN levels of a strained layer, without and with spin–orbit coupling, in VASP, 2 runs (32 atoms): 376 to 711 s each on 16 vCPUs (AMD EPYC).", "r²SCAN relaxation of the superlattice in VASP (128 atoms): 4,502 s on 60 vCPUs (AMD EPYC)."]}